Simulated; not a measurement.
{"material": "amorphous Al₂Zr₂O₇ on GaN", "family": "amorphous insulators on GaN and silicon carbide", "design": {"channel": "GaN", "host": "Zr", "guest": "Al", "share": 0.5, "nitrogen": 0}, "what": "one periodic stack of amorphous Al₂Zr₂O₇ and GaN(0001), with two interfaces", "formula": "Al20Ga120Zr20H18N120O79", "method": "Quenched from the melt with the learned potential PET-MAD, and partly relaxed in r²SCAN with the channel's inner planes held. The barriers use this stack's line-up, HSE06 edges for the channel, and dielectric-dependent PBE0 edges for the vibrating glass. The channel is two mirrored halves, whose backs are capped with hydrogen and face each other across a gap.", "check_against_measurements": {"summary": "Barriers for holes were compared with 18 photoemission values from three groups, mostly of simple oxides on GaN. A change of insulator within one group's values was 0.63 eV off, against 1.03 eV for predicting no change, but among the metal oxides alone it was hardly better than predicting no change. Barriers for electrons failed the same check (1.6 eV off, no better than no change), and oxynitrides, the interface's own dipole and the other properties are unchecked.", "properties": {"barrier for holes": {"bar": "missed, with an error in a change of 0.63 eV, where 0.5 was allowed and predicting no change gives 1.03", "least_change_taken_as_resolved": "0.65 eV"}}, "failed": {"barrier for electrons": "an error in a change of 1.63 eV, against a bar of 0.50 and 1.60 for predicting no change"}}, "known_limit": "Against 12 measured cases on GaN and SiC, ten of this method's conduction edges were within about 0.8 eV, as often high as low. MgO's was about 3 eV too low, and that of an oxide of Al and Ti 1.5 eV too high. So a change in the barrier for electrons between insulators was no better than predicting none.", "caveats": ["By our own rule, a cell is partly crystallised if its cations' strongest Bragg peak is over half a perfect crystal's. Glassy ones have 0.15 to 0.4 of it, and some lie between.", "The hybrid's gaps of these glasses can miss those of real films by about 2 eV either way. Silica's is 9.9 eV against a measured 8.9 (Afanas'ev and Stesmans, 2000), and MgO's barriers on GaN are 2.3 eV for holes and 0.1 for electrons, against a measured 1.2 and 2.8 (Supardan and colleagues, 2019)."], "against_photoemission": "This very pair wasn't compared. In the check's Al₂O₃ on GaN, the insulator's conduction edge over the channel's valence edge is 0.13 eV above the median of 3 series of measurements (whose values span 0.8 eV), and the barrier for holes is within 0.1 eV of the median of 2 series of measurements (whose values span 0.8 eV). In the check's Al₀.₆₄Ti₀.₃₆O₁.₆₈ on GaN, the insulator's conduction edge over the channel's valence edge is 1.55 eV above one group's measured value, and the barrier for holes is 0.66 eV above one group's measured value. In the check's ZrO₂ on GaN, the insulator's conduction edge over the channel's valence edge is 0.32 eV below one group's measured value, and the barrier for holes is 0.75 eV above one group's measured value. This design may miss by another amount.", "quench_ps": 13.8, "partly_crystallised": false, "strongest_bragg_peak_of_the_cations": 0.327, "barriers_ev": {"electrons": 1.904, "holes": 1.279}, "r2scan_gap_at_one_k_point_ev": 2.429, "largest_force_left_ev_angstrom": 0.086, "structure_from_learned_potential": {"lattice_angstrom": [[9.567, 5.524, 0.0], [-9.567, 5.524, 0.0], [0.0, 0.0, 45.48]], "sites_fractional": [["Ga", 0.0015, 0.4962, 0.6171], ["Ga", 0.1641, 0.8301, 0.6168], ["Ga", 0.9964, 0.9927, 0.6169], ["Ga", 0.1644, 0.3287, 0.6143], ["Ga", 0.3317, 0.6605, 0.6161], ["Ga", 0.3357, 0.1629, 0.617], ["Ga", 0.5028, 0.4993, 0.6161], ["Ga", 0.6677, 0.8389, 0.6167], ["Ga", 0.4981, 0.998, 0.6168], ["Ga", 0.6711, 0.3377, 0.616], ["Ga", 0.8343, 0.6662, 0.6172], ["Ga", 0.8309, 0.1656, 0.6187], ["N", 0.167, 0.6648, 0.6033], ["N", 0.3319, 0.9961, 0.6028], ["N", 0.166, 0.16, 0.6032], ["N", 0.334, 0.4947, 0.6019], ["N", 0.4975, 0.8311, 0.6027], ["N", 0.4998, 0.331, 0.603], ["N", 0.6691, 0.6709, 0.603], ["N", 0.8351, 0.0021, 0.6035], ["N", 0.6646, 0.1658, 0.6032], ["N", 0.8392, 0.5037, 0.602], ["N", 0.999, 0.8304, 0.6024], ["N", 0.9967, 0.3276, 0.6022], ["Ga", 0.1664, 0.6663, 0.5601], ["Ga", 0.3332, 0.9994, 0.5599], ["Ga", 0.1666, 0.1652, 0.5599], ["Ga", 0.3338, 0.4995, 0.5593], ["Ga", 0.4997, 0.8331, 0.5598], ["Ga", 0.4999, 0.3329, 0.5598], ["Ga", 0.6675, 0.6677, 0.56], ["Ga", 0.8338, 0.0008, 0.5601], ["Ga", 0.6666, 0.1666, 0.5601], ["Ga", 0.8347, 0.5011, 0.5597], ["Ga", 0.9997, 0.8327, 0.5597], ["Ga", 0.9987, 0.3323, 0.5596], ["N", 0.0, 0.5, 0.5457], ["N", 0.1667, 0.8333, 0.5457], ["N", 0.0, 0.0, 0.5457], ["N", 0.1667, 0.3333, 0.5457], ["N", 0.3333, 0.6667, 0.5457], ["N", 0.3333, 0.1667, 0.5457], ["N", 0.5, 0.5, 0.5457], ["N", 0.6667, 0.8333, 0.5457], ["N", 0.5, 0.0, 0.5457], ["N", 0.6667, 0.3333, 0.5457], ["N", 0.8333, 0.6667, 0.5457], ["N", 0.8333, 0.1667, 0.5457], ["Ga", 0.0, 0.5, 0.5027], ["Ga", 0.1667, 0.8333, 0.5027], ["Ga", 0.0, 0.0, 0.5027], ["Ga", 0.1667, 0.3333, 0.5027], ["Ga", 0.3333, 0.6667, 0.5027], ["Ga", 0.3333, 0.1667, 0.5027], ["Ga", 0.5, 0.5, 0.5027], ["Ga", 0.6667, 0.8333, 0.5027], ["Ga", 0.5, 0.0, 0.5027], ["Ga", 0.6667, 0.3333, 0.5027], ["Ga", 0.8333, 0.6667, 0.5027], ["Ga", 0.8333, 0.1667, 0.5027], ["N", 0.1667, 0.6667, 0.4886], ["N", 0.3333, 1.0, 0.4886], ["N", 0.1667, 0.1667, 0.4886], ["N", 0.3333, 0.5, 0.4886], ["N", 0.5, 0.8333, 0.4886], ["N", 0.5, 0.3333, 0.4886], ["N", 0.6667, 0.6667, 0.4886], ["N", 0.8333, 1.0, 0.4886], ["N", 0.6667, 0.1667, 0.4886], ["N", 0.8333, 0.5, 0.4886], ["N", 0.0, 0.8333, 0.4886], ["N", 1.0, 0.3333, 0.4886], ["Ga", 0.1667, 0.6667, 0.4456], ["Ga", 0.3333, 1.0, 0.4456], ["Ga", 0.1667, 0.1667, 0.4456], ["Ga", 0.3333, 0.5, 0.4456], ["Ga", 0.5, 0.8333, 0.4456], ["Ga", 0.5, 0.3333, 0.4456], ["Ga", 0.6667, 0.6667, 0.4456], ["Ga", 0.8333, 1.0, 0.4456], ["Ga", 0.6667, 0.1667, 0.4456], ["Ga", 0.8333, 0.5, 0.4456], ["Ga", 0.0, 0.8333, 0.4456], ["Ga", 1.0, 0.3333, 0.4456], ["N", 0.0, 0.5, 0.4315], ["N", 0.1667, 0.8333, 0.4315], ["N", 0.0, 0.0, 0.4315], ["N", 0.1667, 0.3333, 0.4315], ["N", 0.3333, 0.6667, 0.4315], ["N", 0.3333, 0.1667, 0.4315], ["N", 0.5, 0.5, 0.4315], ["N", 0.6667, 0.8333, 0.4315], ["N", 0.5, 0.0, 0.4315], ["N", 0.6667, 0.3333, 0.4315], ["N", 0.8333, 0.6667, 0.4315], ["N", 0.8333, 0.1667, 0.4315], ["Ga", 0.0, 0.5, 0.3885], ["Ga", 0.1667, 0.8333, 0.3885], ["Ga", 0.0, 0.0, 0.3885], ["Ga", 0.1667, 0.3333, 0.3885], ["Ga", 0.3333, 0.6667, 0.3885], ["Ga", 0.3333, 0.1667, 0.3885], ["Ga", 0.5, 0.5, 0.3885], ["Ga", 0.6667, 0.8333, 0.3885], ["Ga", 0.5, 0.0, 0.3885], ["Ga", 0.6667, 0.3333, 0.3885], ["Ga", 0.8333, 0.6667, 0.3885], ["Ga", 0.8333, 0.1667, 0.3885], ["N", 0.1667, 0.6667, 0.3744], ["N", 0.3333, 1.0, 0.3744], ["N", 0.1667, 0.1667, 0.3744], ["N", 0.3333, 0.5, 0.3744], ["N", 0.5, 0.8333, 0.3744], ["N", 0.5, 0.3333, 0.3744], ["N", 0.6667, 0.6667, 0.3744], ["N", 0.8333, 1.0, 0.3744], ["N", 0.6667, 0.1667, 0.3744], ["N", 0.8333, 0.5, 0.3744], ["N", 0.0, 0.8333, 0.3744], ["N", 1.0, 0.3333, 0.3744], ["H", 0.3333, 1.0, 0.352], ["H", 0.1667, 0.1667, 0.352], ["H", 0.3333, 0.5, 0.352], ["H", 0.5, 0.8333, 0.352], ["H", 0.6667, 0.6667, 0.352], ["H", 0.6667, 0.1667, 0.352], ["H", 0.8333, 0.5, 0.352], ["H", 0.0, 0.8333, 0.352], ["H", 1.0, 0.3333, 0.352], ["Ga", 0.0025, 0.5041, 0.0005], ["Ga", 0.1725, 0.8372, 0.9989], ["Ga", 0.0074, 0.0005, 0.0037], ["Ga", 0.1719, 0.3416, 0.9995], ["Ga", 0.337, 0.6704, 0.9997], ["Ga", 0.3397, 0.1733, 0.9994], ["Ga", 0.5035, 0.5074, 0.9992], ["Ga", 0.6736, 0.8357, 0.9997], ["Ga", 0.5041, 0.0023, 0.9991], ["Ga", 0.6693, 0.33, 0.0008], ["Ga", 0.8329, 0.6658, 0.0013], ["Ga", 0.8415, 0.1688, 0.0006], ["N", 0.1702, 0.6706, 0.0136], ["N", 0.3386, 0.0049, 0.0137], ["N", 0.1729, 0.1744, 0.014], ["N", 0.3367, 0.5047, 0.0144], ["N", 0.5056, 0.8363, 0.0132], ["N", 0.5054, 0.3395, 0.0131], ["N", 0.6693, 0.6698, 0.0151], ["N", 0.8389, 0.0023, 0.0147], ["N", 0.6717, 0.1643, 0.0141], ["N", 0.8342, 0.4992, 0.0147], ["N", 0.0037, 0.8299, 0.0146], ["N", 0.0035, 0.3369, 0.0144], ["Ga", 0.1673, 0.6674, 0.0567], ["Ga", 0.3341, 0.0006, 0.0566], ["Ga", 0.1685, 0.1689, 0.0571], ["Ga", 0.3339, 0.5007, 0.0569], ["Ga", 0.5009, 0.8337, 0.0565], ["Ga", 0.5007, 0.3346, 0.0565], ["Ga", 0.6666, 0.6669, 0.0573], ["Ga", 0.8333, 0.0001, 0.0574], ["Ga", 0.6671, 0.1659, 0.0571], ["Ga", 0.8335, 0.4997, 0.0573], ["Ga", 0.0006, 0.8318, 0.0574], ["Ga", 0.0006, 0.3338, 0.0571], ["N", 0.0, 0.5, 0.0712], ["N", 0.1667, 0.8333, 0.0712], ["N", 0.0, 0.0, 0.0712], ["N", 0.1667, 0.3333, 0.0712], ["N", 0.3333, 0.6667, 0.0712], ["N", 0.3333, 0.1667, 0.0712], ["N", 0.5, 0.5, 0.0712], ["N", 0.6667, 0.8333, 0.0712], ["N", 0.5, 0.0, 0.0712], ["N", 0.6667, 0.3333, 0.0712], ["N", 0.8333, 0.6667, 0.0712], ["N", 0.8333, 0.1667, 0.0712], ["Ga", 0.0, 0.5, 0.1142], ["Ga", 0.1667, 0.8333, 0.1142], ["Ga", 0.0, 0.0, 0.1142], ["Ga", 0.1667, 0.3333, 0.1142], ["Ga", 0.3333, 0.6667, 0.1142], ["Ga", 0.3333, 0.1667, 0.1142], ["Ga", 0.5, 0.5, 0.1142], ["Ga", 0.6667, 0.8333, 0.1142], ["Ga", 0.5, 0.0, 0.1142], ["Ga", 0.6667, 0.3333, 0.1142], ["Ga", 0.8333, 0.6667, 0.1142], ["Ga", 0.8333, 0.1667, 0.1142], ["N", 0.1667, 0.6667, 0.1283], ["N", 0.3333, 1.0, 0.1283], ["N", 0.1667, 0.1667, 0.1283], ["N", 0.3333, 0.5, 0.1283], ["N", 0.5, 0.8333, 0.1283], ["N", 0.5, 0.3333, 0.1283], ["N", 0.6667, 0.6667, 0.1283], ["N", 0.8333, 1.0, 0.1283], ["N", 0.6667, 0.1667, 0.1283], ["N", 0.8333, 0.5, 0.1283], ["N", 0.0, 0.8333, 0.1283], ["N", 1.0, 0.3333, 0.1283], ["Ga", 0.1667, 0.6667, 0.1713], ["Ga", 0.3333, 1.0, 0.1713], ["Ga", 0.1667, 0.1667, 0.1713], ["Ga", 0.3333, 0.5, 0.1713], ["Ga", 0.5, 0.8333, 0.1713], ["Ga", 0.5, 0.3333, 0.1713], ["Ga", 0.6667, 0.6667, 0.1713], ["Ga", 0.8333, 1.0, 0.1713], ["Ga", 0.6667, 0.1667, 0.1713], ["Ga", 0.8333, 0.5, 0.1713], ["Ga", 0.0, 0.8333, 0.1713], ["Ga", 1.0, 0.3333, 0.1713], ["N", 0.0, 0.5, 0.1854], ["N", 0.1667, 0.8333, 0.1854], ["N", 0.0, 0.0, 0.1854], ["N", 0.1667, 0.3333, 0.1854], ["N", 0.3333, 0.6667, 0.1854], ["N", 0.3333, 0.1667, 0.1854], ["N", 0.5, 0.5, 0.1854], ["N", 0.6667, 0.8333, 0.1854], ["N", 0.5, 0.0, 0.1854], ["N", 0.6667, 0.3333, 0.1854], ["N", 0.8333, 0.6667, 0.1854], ["N", 0.8333, 0.1667, 0.1854], ["Ga", 0.0, 0.5, 0.2284], ["Ga", 0.1667, 0.8333, 0.2284], ["Ga", 0.0, 0.0, 0.2284], ["Ga", 0.1667, 0.3333, 0.2284], ["Ga", 0.3333, 0.6667, 0.2284], ["Ga", 0.3333, 0.1667, 0.2284], ["Ga", 0.5, 0.5, 0.2284], ["Ga", 0.6667, 0.8333, 0.2284], ["Ga", 0.5, 0.0, 0.2284], ["Ga", 0.6667, 0.3333, 0.2284], ["Ga", 0.8333, 0.6667, 0.2284], ["Ga", 0.8333, 0.1667, 0.2284], ["N", 0.1667, 0.6667, 0.2425], ["N", 0.3333, 1.0, 0.2425], ["N", 0.1667, 0.1667, 0.2425], ["N", 0.3333, 0.5, 0.2425], ["N", 0.5, 0.8333, 0.2425], ["N", 0.5, 0.3333, 0.2425], ["N", 0.6667, 0.6667, 0.2425], ["N", 0.8333, 1.0, 0.2425], ["N", 0.6667, 0.1667, 0.2425], ["N", 0.8333, 0.5, 0.2425], ["N", 0.0, 0.8333, 0.2425], ["N", 1.0, 0.3333, 0.2425], ["H", 0.3333, 1.0, 0.2649], ["H", 0.1667, 0.1667, 0.2649], ["H", 0.3333, 0.5, 0.2649], ["H", 0.5, 0.8333, 0.2649], ["H", 0.6667, 0.6667, 0.2649], ["H", 0.6667, 0.1667, 0.2649], ["H", 0.8333, 0.5, 0.2649], ["H", 0.0, 0.8333, 0.2649], ["H", 1.0, 0.3333, 0.2649], ["O", 0.2546, 0.7603, 0.7087], ["O", 0.2409, 0.0062, 0.8127], ["O", 0.2002, 0.8626, 0.9581], ["O", 0.956, 0.5982, 0.7568], ["O", 0.304, 0.6105, 0.8077], ["O", 0.3002, 0.6761, 0.9005], ["O", 0.4843, 0.7052, 0.8533], ["O", 0.0448, 0.5164, 0.8526], ["O", 0.789, 0.0538, 0.9024], ["Zr", 0.5022, 0.3509, 0.8894], ["Al", 0.3563, 0.145, 0.7892], ["O", 0.9963, 0.9711, 0.6585], ["Zr", 0.1718, 0.2653, 0.8796], ["O", 0.5257, 0.9491, 0.9043], ["O", 0.794, 0.1564, 0.6589], ["Al", 0.0054, 0.3526, 0.9431], ["O", 0.5267, 0.8508, 0.7052], ["Al", 0.8376, 0.1329, 0.8648], ["Zr", 0.5175, 0.6839, 0.6788], ["O", 0.6749, 0.2995, 0.9607], ["O", 0.149, 0.8336, 0.6576], ["O", 0.1383, 0.9765, 0.7044], ["Al", 0.9984, 0.8137, 0.6777], ["Zr", 0.3011, 0.8496, 0.7931], ["Al", 0.1791, 0.5012, 0.781], ["O", 0.1705, 0.3843, 0.9597], ["O", 0.6739, 0.1625, 0.7036], ["O", 0.4555, 0.3789, 0.7336], ["O", 0.841, 0.8122, 0.9164], ["Zr", 0.6119, 0.8453, 0.8835], ["O", 0.5028, 0.8619, 0.796], ["Al", 0.8957, 0.3892, 0.8285], ["O", 0.5013, 0.5514, 0.9601], ["O", 0.057, 0.8626, 0.8674], ["Zr", 0.8829, 0.7251, 0.8823], ["O", 0.0797, 0.1065, 0.9143], ["O", 0.0041, 0.4092, 0.71], ["O", 0.4933, 0.6712, 0.7546], ["Al", 0.6365, 0.0114, 0.6795], ["O", 0.7178, 0.8427, 0.9601], ["O", 0.6633, 0.5264, 0.9141], ["O", 0.4905, 0.3164, 0.7913], ["Al", 0.6882, 0.5274, 0.6763], ["O", 0.3247, 0.143, 0.6583], ["O", 0.5106, 0.0007, 0.9578], ["Zr", 0.3226, 0.9479, 0.6871], ["O", 0.2812, 0.9565, 0.905], ["O", 0.3501, 0.5694, 0.7082], ["O", 0.5764, 0.6086, 0.8074], ["Al", 0.2744, 0.3006, 0.744], ["O", 0.6452, 0.633, 0.7047], ["Al", 0.9619, 0.4304, 0.8877], ["O", 0.8759, 0.1697, 0.9588], ["O", 0.5474, 0.6931, 0.9145], ["Zr", 0.259, 0.6157, 0.8539], ["O", 0.8537, 0.3246, 0.9198], ["Zr", 0.2739, 0.9888, 0.8564], ["Zr", 0.1644, 0.1431, 0.6774], ["Al", 0.6678, 0.6692, 0.9395], ["O", 0.3371, 0.1762, 0.9589], ["O", 0.4818, 0.0862, 0.8459], ["O", 0.1838, 0.8586, 0.7577], ["O", 0.9201, 0.5662, 0.8983], ["Zr", 0.58, 0.2656, 0.731], ["O", 0.5892, 0.244, 0.9056], ["Zr", 0.6014, 0.0654, 0.8168], ["O", 0.6513, 0.8658, 0.6572], ["O", 0.3314, 0.6218, 0.6556], ["O", 0.6891, 0.9931, 0.8485], ["O", 0.5413, 0.5255, 0.6562], ["Al", 0.5804, 0.6182, 0.8457], ["O", 0.7155, 0.4305, 0.7057], ["Al", 0.8661, 0.4414, 0.776], ["O", 0.0963, 0.398, 0.9067], ["Zr", 0.8897, 0.0003, 0.936], ["O", 0.45, 0.0513, 0.7827], ["O", 0.6985, 0.5736, 0.7609], ["O", 0.3581, 0.3878, 0.909], ["O", 0.9382, 0.8642, 0.7517], ["O", 0.7927, 0.6279, 0.9617], ["Al", 0.1121, 0.7003, 0.7353], ["O", 0.2274, 0.3915, 0.7665], ["Al", 0.5588, 0.5632, 0.7389], ["O", 0.0016, 0.1629, 0.8572], ["Al", 0.3831, 0.7193, 0.7297], ["O", 0.3071, 0.1867, 0.8714], ["O", 0.982, 0.4896, 0.9602], ["Al", 0.8677, 0.6882, 0.7439], ["O", 0.3352, 0.6887, 0.9589], ["Zr", 0.1963, 0.0315, 0.9357], ["O", 0.7053, 0.3883, 0.6546], ["O", 0.182, 0.2726, 0.7099], ["Al", 0.6364, 0.4799, 0.7974], ["Al", 0.4814, 0.6908, 0.7934], ["O", 0.7286, 0.3065, 0.7576], ["O", 0.0106, 0.4632, 0.6565], ["Zr", 0.3403, 0.5396, 0.9302], ["Zr", 0.6589, 0.139, 0.9272], ["O", 0.4846, 0.9894, 0.6583], ["O", 0.7336, 0.7509, 0.862], ["O", 0.0269, 0.9867, 0.9638], ["O", 0.8406, 0.6777, 0.6588], ["Zr", 0.8283, 0.3406, 0.6844], ["O", 0.1539, 0.3045, 0.655], ["O", 0.2366, 0.6603, 0.7576], ["O", 0.2702, 0.8066, 0.8375], ["O", 0.0097, 0.4439, 0.7947], ["O", 0.7926, 0.4736, 0.8092], ["Zr", 0.7951, 0.4731, 0.9363], ["Zr", 0.1655, 0.4519, 0.685], ["O", 0.9738, 0.7099, 0.7102], ["O", 0.2636, 0.4405, 0.8564], ["O", 0.7817, 0.2247, 0.8106], ["O", 0.2375, 0.1351, 0.7597], ["Zr", 0.3466, 0.8422, 0.9299], ["Al", 0.1154, 0.965, 0.7454], ["O", 0.577, 0.4626, 0.8538], ["O", 0.4116, 0.0851, 0.7174], ["O", 0.84, 0.294, 0.8638]]}, "structure_after_r2scan": {"lattice_angstrom": [[9.567, 5.524, 0.0], [-9.567, 5.524, 0.0], [0.0, 0.0, 45.48]], "sites_fractional": [["Ga", 0.9987, 0.4954, 0.6175], ["Ga", 0.1634, 0.8307, 0.6176], ["Ga", 0.9943, 0.9925, 0.617], ["Ga", 0.1627, 0.3294, 0.6144], ["Ga", 0.3294, 0.6606, 0.6159], ["Ga", 0.3332, 0.1631, 0.6172], ["Ga", 0.5006, 0.4993, 0.6164], ["Ga", 0.6659, 0.8385, 0.6166], ["Ga", 0.497, 0.9986, 0.6173], ["Ga", 0.6689, 0.3369, 0.6168], ["Ga", 0.8322, 0.6652, 0.6172], ["Ga", 0.8298, 0.1665, 0.6187], ["N", 0.1644, 0.6648, 0.6034], ["N", 0.3306, 0.9966, 0.6032], ["N", 0.164, 0.1601, 0.6033], ["N", 0.3325, 0.4949, 0.6019], ["N", 0.4958, 0.8316, 0.6027], ["N", 0.4981, 0.331, 0.6033], ["N", 0.6674, 0.6704, 0.6031], ["N", 0.8335, 0.002, 0.6034], ["N", 0.6631, 0.1661, 0.6033], ["N", 0.8365, 0.5025, 0.6023], ["N", 0.9978, 0.8302, 0.6027], ["N", 0.9955, 0.3284, 0.6021], ["Ga", 0.1659, 0.6664, 0.5602], ["Ga", 0.3331, 0.9994, 0.5601], ["Ga", 0.1664, 0.1653, 0.56], ["Ga", 0.3337, 0.4995, 0.5594], ["Ga", 0.4994, 0.8334, 0.5599], ["Ga", 0.4998, 0.3329, 0.5601], ["Ga", 0.6674, 0.6677, 0.5601], ["Ga", 0.8337, 0.001, 0.5602], ["Ga", 0.6664, 0.1667, 0.5603], ["Ga", 0.8344, 0.5008, 0.5599], ["Ga", 0.9996, 0.8326, 0.5599], ["Ga", 0.9985, 0.3325, 0.5597], ["N", 0.0, 0.5, 0.5457], ["N", 0.1667, 0.8333, 0.5457], ["N", 0.0, 0.0, 0.5457], ["N", 0.1667, 0.3333, 0.5457], ["N", 0.3333, 0.6667, 0.5457], ["N", 0.3333, 0.1667, 0.5457], ["N", 0.5, 0.5, 0.5457], ["N", 0.6667, 0.8333, 0.5457], ["N", 0.5, 0.0, 0.5457], ["N", 0.6667, 0.3333, 0.5457], ["N", 0.8333, 0.6667, 0.5457], ["N", 0.8333, 0.1667, 0.5457], ["Ga", 0.0, 0.5, 0.5027], ["Ga", 0.1667, 0.8333, 0.5027], ["Ga", 0.0, 0.0, 0.5027], ["Ga", 0.1667, 0.3333, 0.5027], ["Ga", 0.3333, 0.6667, 0.5027], ["Ga", 0.3333, 0.1667, 0.5027], ["Ga", 0.5, 0.5, 0.5027], ["Ga", 0.6667, 0.8333, 0.5027], ["Ga", 0.5, 0.0, 0.5027], ["Ga", 0.6667, 0.3333, 0.5027], ["Ga", 0.8333, 0.6667, 0.5027], ["Ga", 0.8333, 0.1667, 0.5027], ["N", 0.1667, 0.6667, 0.4886], ["N", 0.3333, 1.0, 0.4886], ["N", 0.1667, 0.1667, 0.4886], ["N", 0.3333, 0.5, 0.4886], ["N", 0.5, 0.8333, 0.4886], ["N", 0.5, 0.3333, 0.4886], ["N", 0.6667, 0.6667, 0.4886], ["N", 0.8333, 1.0, 0.4886], ["N", 0.6667, 0.1667, 0.4886], ["N", 0.8333, 0.5, 0.4886], ["N", 0.0, 0.8333, 0.4886], ["N", 1.0, 0.3333, 0.4886], ["Ga", 0.1667, 0.6667, 0.4456], ["Ga", 0.3333, 1.0, 0.4456], ["Ga", 0.1667, 0.1667, 0.4456], ["Ga", 0.3333, 0.5, 0.4456], ["Ga", 0.5, 0.8333, 0.4456], ["Ga", 0.5, 0.3333, 0.4456], ["Ga", 0.6667, 0.6667, 0.4456], ["Ga", 0.8333, 1.0, 0.4456], ["Ga", 0.6667, 0.1667, 0.4456], ["Ga", 0.8333, 0.5, 0.4456], ["Ga", 0.0, 0.8333, 0.4456], ["Ga", 1.0, 0.3333, 0.4456], ["N", 0.0, 0.5, 0.4315], ["N", 0.1667, 0.8333, 0.4315], ["N", 0.0, 0.0, 0.4315], ["N", 0.1667, 0.3333, 0.4315], ["N", 0.3333, 0.6667, 0.4315], ["N", 0.3333, 0.1667, 0.4315], ["N", 0.5, 0.5, 0.4315], ["N", 0.6667, 0.8333, 0.4315], ["N", 0.5, 0.0, 0.4315], ["N", 0.6667, 0.3333, 0.4315], ["N", 0.8333, 0.6667, 0.4315], ["N", 0.8333, 0.1667, 0.4315], ["Ga", 0.0, 0.5, 0.3885], ["Ga", 0.1667, 0.8333, 0.3885], ["Ga", 0.0, 0.0, 0.3885], ["Ga", 0.1667, 0.3333, 0.3885], ["Ga", 0.3333, 0.6667, 0.3885], ["Ga", 0.3333, 0.1667, 0.3885], ["Ga", 0.5, 0.5, 0.3885], ["Ga", 0.6667, 0.8333, 0.3885], ["Ga", 0.5, 0.0, 0.3885], ["Ga", 0.6667, 0.3333, 0.3885], ["Ga", 0.8333, 0.6667, 0.3885], ["Ga", 0.8333, 0.1667, 0.3885], ["N", 0.1667, 0.6667, 0.3744], ["N", 0.3333, 1.0, 0.3744], ["N", 0.1667, 0.1667, 0.3744], ["N", 0.3333, 0.5, 0.3744], ["N", 0.5, 0.8333, 0.3744], ["N", 0.5, 0.3333, 0.3744], ["N", 0.6667, 0.6667, 0.3744], ["N", 0.8333, 1.0, 0.3744], ["N", 0.6667, 0.1667, 0.3744], ["N", 0.8333, 0.5, 0.3744], ["N", 0.0, 0.8333, 0.3744], ["N", 1.0, 0.3333, 0.3744], ["H", 0.3333, 1.0, 0.352], ["H", 0.1667, 0.1667, 0.352], ["H", 0.3333, 0.5, 0.352], ["H", 0.5, 0.8333, 0.352], ["H", 0.6667, 0.6667, 0.352], ["H", 0.6667, 0.1667, 0.352], ["H", 0.8333, 0.5, 0.352], ["H", 0.0, 0.8333, 0.352], ["H", 1.0, 0.3333, 0.352], ["Ga", 0.9998, 0.5041, 0.0005], ["Ga", 0.1707, 0.8366, 0.9985], ["Ga", 0.0052, 0.9987, 0.003], ["Ga", 0.1687, 0.341, 0.9996], ["Ga", 0.3352, 0.6701, 0.9997], ["Ga", 0.3371, 0.172, 0.9994], ["Ga", 0.5007, 0.5065, 0.9992], ["Ga", 0.6709, 0.8349, 0.9997], ["Ga", 0.5021, 0.0021, 0.9992], ["Ga", 0.6672, 0.3296, 0.0009], ["Ga", 0.8303, 0.6655, 0.0003], ["Ga", 0.8388, 0.1684, 0.001], ["N", 0.1684, 0.6702, 0.0135], ["N", 0.3366, 0.0041, 0.0136], ["N", 0.1699, 0.1729, 0.0137], ["N", 0.3343, 0.5039, 0.0144], ["N", 0.5038, 0.8361, 0.0133], ["N", 0.5029, 0.3385, 0.0131], ["N", 0.6675, 0.6691, 0.0149], ["N", 0.8377, 0.0018, 0.0144], ["N", 0.6697, 0.1641, 0.0143], ["N", 0.8317, 0.4998, 0.0145], ["N", 0.0017, 0.8289, 0.0143], ["N", 0.001, 0.3368, 0.0145], ["Ga", 0.167, 0.6674, 0.0566], ["Ga", 0.3338, 0.0004, 0.0566], ["Ga", 0.1679, 0.1686, 0.0569], ["Ga", 0.3336, 0.5007, 0.0569], ["Ga", 0.5007, 0.8338, 0.0565], ["Ga", 0.5003, 0.3345, 0.0565], ["Ga", 0.6666, 0.6668, 0.0571], ["Ga", 0.8333, 1.0, 0.0573], ["Ga", 0.6668, 0.1658, 0.0572], ["Ga", 0.8332, 0.5001, 0.0571], ["Ga", 0.0003, 0.8315, 0.0571], ["Ga", 0.0004, 0.3339, 0.0571], ["N", 0.0, 0.5, 0.0712], ["N", 0.1667, 0.8333, 0.0712], ["N", 0.0, 0.0, 0.0712], ["N", 0.1667, 0.3333, 0.0712], ["N", 0.3333, 0.6667, 0.0712], ["N", 0.3333, 0.1667, 0.0712], ["N", 0.5, 0.5, 0.0712], ["N", 0.6667, 0.8333, 0.0712], ["N", 0.5, 0.0, 0.0712], ["N", 0.6667, 0.3333, 0.0712], ["N", 0.8333, 0.6667, 0.0712], ["N", 0.8333, 0.1667, 0.0712], ["Ga", 0.0, 0.5, 0.1142], ["Ga", 0.1667, 0.8333, 0.1142], ["Ga", 0.0, 0.0, 0.1142], ["Ga", 0.1667, 0.3333, 0.1142], ["Ga", 0.3333, 0.6667, 0.1142], ["Ga", 0.3333, 0.1667, 0.1142], ["Ga", 0.5, 0.5, 0.1142], ["Ga", 0.6667, 0.8333, 0.1142], ["Ga", 0.5, 0.0, 0.1142], ["Ga", 0.6667, 0.3333, 0.1142], ["Ga", 0.8333, 0.6667, 0.1142], ["Ga", 0.8333, 0.1667, 0.1142], ["N", 0.1667, 0.6667, 0.1283], ["N", 0.3333, 1.0, 0.1283], ["N", 0.1667, 0.1667, 0.1283], ["N", 0.3333, 0.5, 0.1283], ["N", 0.5, 0.8333, 0.1283], ["N", 0.5, 0.3333, 0.1283], ["N", 0.6667, 0.6667, 0.1283], ["N", 0.8333, 1.0, 0.1283], ["N", 0.6667, 0.1667, 0.1283], ["N", 0.8333, 0.5, 0.1283], ["N", 0.0, 0.8333, 0.1283], ["N", 1.0, 0.3333, 0.1283], ["Ga", 0.1667, 0.6667, 0.1713], ["Ga", 0.3333, 1.0, 0.1713], ["Ga", 0.1667, 0.1667, 0.1713], ["Ga", 0.3333, 0.5, 0.1713], ["Ga", 0.5, 0.8333, 0.1713], ["Ga", 0.5, 0.3333, 0.1713], ["Ga", 0.6667, 0.6667, 0.1713], ["Ga", 0.8333, 1.0, 0.1713], ["Ga", 0.6667, 0.1667, 0.1713], ["Ga", 0.8333, 0.5, 0.1713], ["Ga", 0.0, 0.8333, 0.1713], ["Ga", 1.0, 0.3333, 0.1713], ["N", 0.0, 0.5, 0.1854], ["N", 0.1667, 0.8333, 0.1854], ["N", 0.0, 0.0, 0.1854], ["N", 0.1667, 0.3333, 0.1854], ["N", 0.3333, 0.6667, 0.1854], ["N", 0.3333, 0.1667, 0.1854], ["N", 0.5, 0.5, 0.1854], ["N", 0.6667, 0.8333, 0.1854], ["N", 0.5, 0.0, 0.1854], ["N", 0.6667, 0.3333, 0.1854], ["N", 0.8333, 0.6667, 0.1854], ["N", 0.8333, 0.1667, 0.1854], ["Ga", 0.0, 0.5, 0.2284], ["Ga", 0.1667, 0.8333, 0.2284], ["Ga", 0.0, 0.0, 0.2284], ["Ga", 0.1667, 0.3333, 0.2284], ["Ga", 0.3333, 0.6667, 0.2284], ["Ga", 0.3333, 0.1667, 0.2284], ["Ga", 0.5, 0.5, 0.2284], ["Ga", 0.6667, 0.8333, 0.2284], ["Ga", 0.5, 0.0, 0.2284], ["Ga", 0.6667, 0.3333, 0.2284], ["Ga", 0.8333, 0.6667, 0.2284], ["Ga", 0.8333, 0.1667, 0.2284], ["N", 0.1667, 0.6667, 0.2425], ["N", 0.3333, 1.0, 0.2425], ["N", 0.1667, 0.1667, 0.2425], ["N", 0.3333, 0.5, 0.2425], ["N", 0.5, 0.8333, 0.2425], ["N", 0.5, 0.3333, 0.2425], ["N", 0.6667, 0.6667, 0.2425], ["N", 0.8333, 1.0, 0.2425], ["N", 0.6667, 0.1667, 0.2425], ["N", 0.8333, 0.5, 0.2425], ["N", 0.0, 0.8333, 0.2425], ["N", 1.0, 0.3333, 0.2425], ["H", 0.3333, 1.0, 0.2649], ["H", 0.1667, 0.1667, 0.2649], ["H", 0.3333, 0.5, 0.2649], ["H", 0.5, 0.8333, 0.2649], ["H", 0.6667, 0.6667, 0.2649], ["H", 0.6667, 0.1667, 0.2649], ["H", 0.8333, 0.5, 0.2649], ["H", 0.0, 0.8333, 0.2649], ["H", 1.0, 0.3333, 0.2649], ["O", 0.2619, 0.7868, 0.7107], ["O", 0.2376, 0.0216, 0.8146], ["O", 0.1961, 0.8621, 0.9577], ["O", 0.9565, 0.6134, 0.7572], ["O", 0.2991, 0.6155, 0.8082], ["O", 0.2851, 0.6719, 0.9011], ["O", 0.4829, 0.7098, 0.8549], ["O", 0.0418, 0.517, 0.8528], ["O", 0.79, 0.0634, 0.9024], ["Zr", 0.4938, 0.35, 0.8897], ["Al", 0.351, 0.1486, 0.7892], ["O", 0.9931, 0.971, 0.6587], ["Zr", 0.1651, 0.2669, 0.88], ["O", 0.5283, 0.9434, 0.9051], ["O", 0.7937, 0.1582, 0.6586], ["Al", 0.9982, 0.353, 0.9433], ["O", 0.5273, 0.8534, 0.705], ["Al", 0.8328, 0.1378, 0.8646], ["Zr", 0.5104, 0.6865, 0.6785], ["O", 0.6705, 0.3001, 0.961], ["O", 0.1506, 0.8397, 0.6583], ["O", 0.1438, 0.9918, 0.7057], ["Al", 0.9955, 0.8149, 0.6767], ["Zr", 0.2952, 0.8521, 0.7937], ["Al", 0.1739, 0.5101, 0.7812], ["O", 0.1624, 0.383, 0.96], ["O", 0.6794, 0.1583, 0.7042], ["O", 0.4469, 0.3957, 0.7341], ["O", 0.8086, 0.8203, 0.9122], ["Zr", 0.6302, 0.8464, 0.8848], ["O", 0.4965, 0.8642, 0.7971], ["Al", 0.8905, 0.3919, 0.8284], ["O", 0.4955, 0.5489, 0.9602], ["O", 0.0498, 0.8627, 0.8708], ["Zr", 0.8708, 0.7215, 0.8825], ["O", 0.0725, 0.106, 0.9145], ["O", 0.0007, 0.4175, 0.7108], ["O", 0.4899, 0.6823, 0.7546], ["Al", 0.6376, 0.0128, 0.6796], ["O", 0.7112, 0.8418, 0.9599], ["O", 0.6597, 0.5325, 0.913], ["O", 0.4981, 0.3179, 0.7861], ["Al", 0.6819, 0.5282, 0.6764], ["O", 0.3172, 0.1437, 0.6586], ["O", 0.5088, 0.002, 0.9581], ["Zr", 0.3281, 0.972, 0.6876], ["O", 0.2847, 0.9601, 0.9053], ["O", 0.3411, 0.5789, 0.7084], ["O", 0.5623, 0.6036, 0.8067], ["Al", 0.266, 0.3098, 0.744], ["O", 0.6416, 0.6411, 0.7046], ["Al", 0.9575, 0.4323, 0.8877], ["O", 0.8692, 0.1697, 0.9589], ["O", 0.5313, 0.6872, 0.9145], ["Zr", 0.2577, 0.6207, 0.8549], ["O", 0.8487, 0.326, 0.9198], ["Zr", 0.2677, 0.9902, 0.8571], ["Zr", 0.1567, 0.1469, 0.6778], ["Al", 0.6558, 0.6688, 0.9393], ["O", 0.3298, 0.1729, 0.9589], ["O", 0.4757, 0.0858, 0.8473], ["O", 0.1793, 0.8715, 0.7593], ["O", 0.9113, 0.5651, 0.898], ["Zr", 0.5712, 0.289, 0.7362], ["O", 0.5885, 0.2519, 0.9066], ["Zr", 0.5961, 0.065, 0.8181], ["O", 0.6469, 0.8656, 0.6568], ["O", 0.3254, 0.623, 0.6553], ["O", 0.6854, 0.9926, 0.8495], ["O", 0.5356, 0.5265, 0.6565], ["Al", 0.5635, 0.6106, 0.8453], ["O", 0.7037, 0.4339, 0.7066], ["Al", 0.8669, 0.4553, 0.7757], ["O", 0.0897, 0.3963, 0.907], ["Zr", 0.8848, 0.005, 0.9365], ["O", 0.4433, 0.0528, 0.7843], ["O", 0.6953, 0.5807, 0.7604], ["O", 0.3505, 0.3852, 0.9099], ["O", 0.9327, 0.8742, 0.7512], ["O", 0.79, 0.6323, 0.9603], ["Al", 0.1135, 0.7173, 0.7358], ["O", 0.2207, 0.3994, 0.7672], ["Al", 0.5562, 0.5776, 0.7388], ["O", 0.997, 0.1688, 0.8569], ["Al", 0.3812, 0.7316, 0.7293], ["O", 0.2985, 0.1855, 0.873], ["O", 0.9745, 0.4887, 0.9603], ["Al", 0.8658, 0.6992, 0.7434], ["O", 0.3322, 0.6886, 0.9592], ["Zr", 0.1921, 0.0303, 0.935], ["O", 0.6979, 0.3863, 0.6555], ["O", 0.1741, 0.278, 0.7101], ["Al", 0.6339, 0.4859, 0.7966], ["Al", 0.4747, 0.6946, 0.7933], ["O", 0.7355, 0.3202, 0.7566], ["O", 0.0039, 0.4625, 0.6569], ["Zr", 0.3296, 0.537, 0.9302], ["Zr", 0.6538, 0.1381, 0.927], ["O", 0.4845, 0.9958, 0.6587], ["O", 0.727, 0.7394, 0.8589], ["O", 0.0182, 0.9795, 0.9629], ["O", 0.8377, 0.6766, 0.6588], ["Zr", 0.8171, 0.3362, 0.6864], ["O", 0.1505, 0.307, 0.655], ["O", 0.2335, 0.6713, 0.7583], ["O", 0.2581, 0.8072, 0.8374], ["O", 0.0045, 0.4506, 0.7948], ["O", 0.7883, 0.4805, 0.8091], ["Zr", 0.7849, 0.47, 0.9357], ["Zr", 0.157, 0.4547, 0.6849], ["O", 0.9757, 0.723, 0.7104], ["O", 0.2625, 0.4448, 0.8572], ["O", 0.7746, 0.2259, 0.8116], ["O", 0.2336, 0.1458, 0.7603], ["Zr", 0.3463, 0.842, 0.9297], ["Al", 0.1105, 0.9761, 0.7459], ["O", 0.5584, 0.4539, 0.8529], ["O", 0.4215, 0.1123, 0.7177], ["O", 0.8337, 0.2976, 0.864]]}, "definitions": "The barrier for holes is the channel's valence edge less the insulator's, and that for electrons is the insulator's conduction edge less the channel's. By our own rule, the glass's valence edge passes over one filled level for every 20 anions, which in oxides usually puts it 0.2 to 0.7 eV under the highest, and with nitrogen can put it further. Its conduction edge passes over up to as many empty levels that are spread over fewer than ten atoms.", "run_times": ["r²SCAN and HSE06 on the channel's crystal (4 atoms): 11 s on 16 vCPUs (Intel Xeon).", "melt, quench and vibrations of the glass with PET-MAD, 6 runs (110 atoms): 1,083 to 4,447 s each on 4 vCPUs (AMD EPYC, Intel Xeon).", "r²SCAN relaxation of the glass in the DFT code, 6 runs (110 atoms): 102 to 348 s each on 16 vCPUs (AMD EPYC, Intel Xeon).", "levels of the glass in the DFT code, once with HSE06 and twice with dielectric-dependent PBE0, 6 runs (110 atoms): 188 to 1,112 s each on 16 vCPUs (AMD EPYC, Intel Xeon).", "melt and quench of the insulator on the channel with PET-MAD, 10 runs (287 atoms): 659 to 1,828 s each on 16 vCPUs (AMD EPYC, Intel Xeon).", "r²SCAN relaxation of the stack in the DFT code, 10 runs (377 atoms): 297 to 1,353 s each on 16 vCPUs (AMD EPYC, Intel Xeon)."]}